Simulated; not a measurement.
{"formula": "Pb2MgUO6", "space_group": "P2_1/c", "property": "orbital make-up of the electronic states", "method": {"name": "r²SCAN, with Löwdin's projections of the states", "program": "our DFT code", "known_error": "In our tests on 61 crystals, our DFT code and VASP agreed within 0.05 eV on a centre and 1 point on a share nine times in ten, but another choice of orbitals often changes a share by 10 to 60% of itself, and typically moves a centre by 0.1 eV, or by 0.3 for an early metal's d and 0.7 for a metal's p."}, "notes": ["Our DFT code projects the states on free atoms' orbitals, made orthogonal by Löwdin's method, and our own script averages over energy, so counts and shares are approximate.", "A shell's centre is the mean energy of the middle 80% of its filled states, over all its element's atoms, and its marks are the means around their 10% and 90% points. Its count includes its share of the bonds, so a formally empty shell has one too.", "What a shell has below the lowest energy that is counted, as in the 2s bands of N, O and F, is left out, so its count can be short.", "Energies are from the valence-band top, and states are counted down to −12 eV, or −17 for Pb 6s. A shell may have gaps between its marks, so its centre is a mean and needn't be a level. Weight in a distant band can pull a mark far out, and the centre too.", "In reality the 5f states of U are much changed by spin–orbit coupling and by correlation, which are left out, so their figures are only a rough guide.", "The shares of the highest filled and the lowest empty state are means over any states that are degenerate with them. Those within 0.3 eV can differ, since a flatter band nearby can outweigh that state.", "The rest of the states lies in shells that aren't named, such as most elements' outer s, or in no orbital, as between the atoms. Most metals' empty p shells aren't projected on, so their neighbours' counts and shares take in part of that weight.", "The d shell of U is wide enough to take in part of the neighbours' states, so its weight in the filled states can be too high.", "These states are calculated without spin–orbit coupling, which would split Pb 6p.", "The remaining notes are on the crystal's structure and ground state.", "Where empty 5f levels set the gap, that in r²SCAN can be far narrower than a hybrid functional's, and we haven't tested it against measurement.", "With spin–orbit coupling a gap in r²SCAN is usually too narrow, so it needn't be nearer the real one than the gap without."], "caution": "The crystal's structure or ground state is in some doubt; see the notes after the results.", "values": {"filled_shells": {"Pb 6s": {"electrons_per_atom": 1.8, "centre_eV": -5.89, "lower_mark_eV": -7.6, "upper_mark_eV": -0.9}, "Pb 6p": {"electrons_per_atom": 0.9, "centre_eV": -3.42, "lower_mark_eV": -4.7, "upper_mark_eV": -1.6}, "U 6d": {"electrons_per_atom": 1.8, "centre_eV": -4.29, "lower_mark_eV": -7.5, "upper_mark_eV": -2.4}, "U 5f": {"electrons_per_atom": 2.5, "centre_eV": -2.39, "lower_mark_eV": -3.7, "upper_mark_eV": -1.2}, "O 2p": {"electrons_per_atom": 4.8, "centre_eV": -2.58, "lower_mark_eV": -4.6, "upper_mark_eV": -1.0}}, "shares_within_0.3_eV_of_the_valence_band_top_percent": {"O 2p": 75, "Pb 6s": 16, "U 5f": 3, "Pb 6p": 1, "the rest": 4}, "shares_within_0.3_eV_of_the_conduction_band_bottom_percent": {"U 5f": 96, "Pb 6p": 2, "O 2p": 1, "Pb 6s": 1}, "shares_of_the_highest_filled_state_percent": {"O 2p": 76, "Pb 6s": 15, "U 5f": 4, "Pb 6p": 1, "the rest": 4}, "shares_of_the_lowest_empty_state_percent": {"U 5f": 95, "Pb 6p": 3, "O 2p": 1}}, "structure": {"cell": {"a": 5.784, "b": 5.813, "c": 10.135, "beta": 124.03}, "sites": [["Pb", "4e", 0.2256, 0.0373, 0.7414], ["Mg", "2a", 0, 0, 0], ["U", "2d", 0.5, 0, 0.5], ["O", "4e", 0.1831, 0.0218, 0.2481], ["O", "4e", 0.2226, 0.7, 0.0196], ["O", "4e", 0.3253, 0.2154, 0.028]], "relaxed_in": "r²SCAN", "starting_structure": "a calculated one from the Materials Project"}, "ground_state": {"method": "r²SCAN", "program": "our DFT code", "energy_above_hull_meV_per_atom": 40, "magnetic_order": "none"}, "notes_on_the_results": {"notes": ["The remaining notes are on the crystal's structure and ground state.", "Started from a learned potential's guess instead, DFT relaxes the crystal into another form, with space group C2/m and 14.14 Å³ per atom, which is 5 meV per atom lower."]}, "run_times": {"this_property": ["Our DFT code, r²SCAN single point with density of states (20 atoms, 75 k-points, 700-point k-mesh for the density of states): 47 s on 16 vCPUs (AMD EPYC)."]}}